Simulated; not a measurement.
{"formula": "Na2PbI4", "space_group": "Cmmm", "property": "point defect", "of": {"defect": "interstitial Pb"}, "method": {"name": "r²SCAN+rVV10 supercell at one k-point, searched from several starting structures in PBEsol, corrected for its size, and set against HSE06's band edges", "program": "VASP 6.6.1, with our DFT code for the band edges and the permittivity, and pydefect 0.10.1 for the correction"}, "notes": ["Charges from +4 to −4 were calculated, in a supercell of 56 atoms whose images lie 12.8 Å apart. There, at one mean-value k-point, away from Γ, VASP relaxed 18 defect structures with PBEsol, and then, with r²SCAN+rVV10, the best at each charge that the defect held. A relaxation stops, often at its first step in the second functional, once it is predicted to gain under 4 meV more in the first or 8 meV in the second, and that gain is counted. One that runs out of steps may have up to 50 meV left. The size correction (after Kumagai and Oba) uses a static permittivity of 6.7 to 13.7 by axis.", "Each charge's spin was chosen at a k-point that splits degenerate levels, and in PBEsol unless another came close there, so a higher one may be the true one. Only its likeliest places were calculated, so a lower one may have been missed. Only the nearest neighbours are listed, so longer bonds may be left out.", "The remaining notes are on the crystal's structure and ground state.", "Without spin–orbit coupling, the gap in r²SCAN+rVV10 of a halide of Tl or Pb is typically about 10% too narrow.", "With spin–orbit coupling a gap in r²SCAN+rVV10 is usually too narrow, so it needn't be nearer the real one than the gap without."], "caution": "Some of these results are doubtful; see the notes after them.", "values": {"stable_charges": null, "transition_levels": null, "formation_energy_with_fermi_level_at_valence_band_top_eV": null, "formation_energy_with_fermi_level_in_mid_gap_eV": null}, "structure": {"cell": {"a": 8.981, "b": 12.824, "c": 4.543}, "sites": [["Na", "4e", 0.25, 0.25, 0], ["Pb", "2c", 0.5, 0, 0.5], ["I", "4g", 0.2434, 0, 0], ["I", "4j", 0, 0.2481, 0.5]], "relaxed_in": "r²SCAN+rVV10", "starting_structure": "a calculated one from the Alexandria database"}, "ground_state": {"method": "r²SCAN+rVV10", "program": "our DFT code", "energy_above_hull_meV_per_atom": 2, "magnetic_order": "none"}, "notes_on_the_results": {"notes": ["The band edges are HSE06's, by our DFT code, 3.6 eV apart. Aligned by the mean electrostatic potential, HSE06's valence-band top lies 0.26 eV below r²SCAN+rVV10's, and its conduction-band bottom 0.12 eV above r²SCAN+rVV10's, whose gap is 3.18 eV with the supercell's settings. These values leave out spin–orbit coupling, which narrows the ground state's gap by 0.64 eV. Unless it is said below, a deep level stays put while those edges move, so its depth changes by that edge's shift.", "The defect's levels aren't settled, since at a charge of −4 the whole cell rearranged. Started from the same rearrangement, the perfect supercell gains nothing that matters in PBEsol, so the rearrangement is the defect's own, and reaches too far for this cell.", "The study goes on without counting those runs of the defect, so none of the numbers below is settled. That leaves no calculated state at a charge of −4, though one there may be stable. It may lie far lower, so any formation energy below may be far too high, and any charge beyond those that were calculated is a guess. As the Fermi level rises through the gap, the defect's charge goes from +2 to +1, then 0, then −1, then −2. (+2/+1) lies 2.15 eV above the valence-band top and 1.42 eV below the conduction-band bottom. (+1/0) lies 2.21 eV above the valence-band top and 1.36 eV below the conduction-band bottom. (0/−1) lies 3.00 eV above the valence-band top and 0.57 eV below the conduction-band bottom. (−1/−2) lies 3.54 eV above the valence-band top and 0.03 eV below the conduction-band bottom.", "At a charge of +2, it has 6 I at 3.18 Å. At a charge of +1, with one unpaired electron and 60% of the atoms' spin on two Pb, it has 6 I at 3.16 to 3.46 Å and 1 Pb at 3.53 Å. At a charge of 0, it has 5 I at 3.07 to 3.70 Å and 1 Pb at 3.20 Å, and one I atom has moved 1.0 Å away from it. At a charge of −1, with one unpaired electron and 50% of the atoms' spin on one Pb, it has 1 Pb at 3.02 Å and 4 I at 3.10 to 3.47 Å, and 3 I atoms have moved 0.8 to 1.0 Å off their sites. At a charge of −2, it has 2 Pb at 3.00 to 3.09 Å, 2 I at 3.02 to 3.27 Å and 3 Na at 3.17 to 3.83 Å, and 2 I atoms have moved 0.8 to 1.0 Å away from it.", "Formation energy, not settled: 1.23 eV with the Fermi level in mid-gap (−2.34 eV at the valence-band top and 1.43 eV at the conduction-band bottom), under the conditions of growth that favour the defect most, with a chemical potential, counted from the element at 0 K, of 0.00 eV for Pb, in equilibrium with elemental Pb. Under the conditions that favour it least, it costs 0.08 eV more. Where the energy is below zero, the defect would form until it had moved the Fermi level. These energies put the crystal 2 meV per atom above its competing phases of other formulas, which is within the functional's error, so it is taken as level with them, which narrows the chemical potentials' range or fixes them.", "At a charge of +1 the defect can capture a hole from the valence-band top, which frees 2.15 eV. Its luminescence isn't settled, since its levels aren't, so these numbers are only for information. The atoms then move, by 16.5 amu^½ Å in mass-weighted distance, and give 0.88 eV to phonons, so the emission peaks at 1.26 eV. Of that relaxation, 0.21 eV is the correction for the cell's size, mostly for the ions' polarisation beyond it. The motion and its forces are only those within the cell. By the forces that set off that motion, the phonons' mean energy is 8 meV, and so the Huang–Rhys factor is 107. That makes the band 0.20 eV wide at half its height in the cold, and 0.51 eV at 300 K. The two states' parabolas cross 0.45 eV up, which is the classical barrier to capture without light. Any error in HSE06's gap passes into these energies.", "At a charge of −4 at least one starting structure didn't settle, or rearranged the whole cell, and is left out. The spin isn't settled, since with two unpaired electrons the charge of −2 lies only about 0.09 eV higher than with none. That near the conduction-band bottom, and at so high a charge, (−1/−2) may not lie in the gap at all, given the error of the correction for the cell's size.", "These further numbers aren't settled. A state at a charge of −4 isn't counted, since the whole cell rearranged. If it is counted, then by r²SCAN+rVV10's own states, at +2, +1, 0, −1, −2, −3 and −4, (−1/−4) lies 0.17 eV below the conduction-band bottom."], "on_the_method": {"known_error": "This sort of defect wasn't checked systematically, but donors' levels deeper than 0.1 eV were 0.4 eV from measured ones on average, and anion vacancies' 0.6 eV; formation energies were 0.5 eV off for Schottky and Frenkel pairs, nearly all in halides, and a like calculation of neutral oxygen vacancies was 0.8 eV off."}}, "run_times": {"this_property": ["Our DFT code, r²SCAN single point, 2 runs (7 atoms): 7 s (32 k-points) and 9 s (144 k-points) on 4 vCPUs (Intel Xeon).", "Our DFT code, r²SCAN single point with band energies, 3 runs (7 atoms): from 6 s (105 k-points, bands at 4 k-points) to 9 s (32 k-points, bands at 64 k-points) on 4 vCPUs, summing to 22 s.", "Our DFT code, HSE06 single point with band energies (7 atoms, 36 k-points, bands at 5 k-points): 66 s on 16 vCPUs (Intel Xeon).", "Our DFT code, r²SCAN DFPT Γ-point phonons, permittivity and Born charges with their ground state (7 atoms, 32 k-points, 150-point k-mesh for the density and further k-points of its own for the field's response): 26 s on 16 vCPUs (Intel Xeon).", "pydefect, finite-size charge corrections, 25 runs: 2 to 3 s each on 4 vCPUs, summing to 59 s.", "Its runs, timed or not, include those on the perfect crystal, and any on an element, but not those behind its hull of competing phases."]}}